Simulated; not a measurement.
{"property": "binding of a point defect to a dislocation", "host": "GaP", "host_structure": "zinc-blende", "dislocation": "90° Shockley partial", "burgers_vector": "1/6⟨112⟩, 2.23 Å long", "line": "⟨110⟩", "glide_plane": "{111}", "core": "P core", "form": "glide set, with the double-period reconstruction", "defect": "interstitial Be", "series": ["Interstitials at the 90° Shockley partial (P core; double period) in GaP, by defect", "Interstitial Be at the dislocations of GaP, by dislocation"], "definition": "The defect's energy in the perfect crystal less that at its best place found at the core, each over the same cell without it, so that a positive value means attraction. The defect is defined by the atoms added and removed, and may take any shape. The main value has the Fermi level at the middle of each method's own gap, and on each side the charge that HSE06 makes stable there, among those found. The cores' own bands keep their filling.", "cell": "A periodic cell of 576 atoms, 15.4 Å long along the line, has two straight dislocations of opposite sign, joined by a ribbon of intrinsic stacking fault. Each lies 19 Å from the nearest other, and the cell was strained to cancel its mean stress, except along the line. The two cores are chemically unlike, and can carry opposite charges, which shifts each one's electrostatic potential. One dislocation takes the defect.", "method": "Plane-wave PAW DFT in our DFT code, at 0 K, with no vibrations or spin–orbit coupling. Every run has a cutoff of 330 eV (the middle of its fade, and below the program's default for many elements) and Gaussian smearing of 0.01 eV. r²SCAN relaxed the structures, at its own lattice. The values in HSE06 and a dielectric-dependent r²SCAN hybrid (10.7% exact exchange, which is 1/ε∞ in r²SCAN) are single points on those. Each supercell's energy follows our DFT code's search for lower electronic states, magnetic ones included. The reference is a perfect supercell of 576 atoms with the same length along the line. Forces are under 0.02 eV/Å, at the k-point (¼, ¼, ¼). Charged cells have Kumagai and Oba's correction, with r²SCAN's static permittivity (a mean of 11.4), and the two cells are aligned by the potential at the atoms farthest from the cores. A charge counts only where our own test finds its carriers bound to the defect, and not spread through the cell or along a core. A carrier that only a hybrid's own relaxation would trap is missed.", "search": "At the core the learned potential PET-MAD made 96 relaxations, from unlike hollows and other places and from random leaps. At each charge of the main search another learned potential relaxed 76 starts. In 256 more in all, the interstitial had changed places with a near atom. DFT relaxed 49 structures: the lowest of those, and at other charges its own lowest and some with a bond opened, and some for their likeness to the crystal's best, and some from forms that were found for like defects or in other cells. The perfect crystal was searched likewise, with 15 in DFT.", "known_errors": "This kind of calculation missed its small check against measurements. In Si, r²SCAN binds neutral O 44% and neutral B 90% more strongly than measured, and neutral Au 53% more weakly, though measurements average over sites. A weaker check of sites, mostly against images of nitride alloys, passed with 9 of 10: in eight cases in GaN, AlN and diamond (four from one experiment) r²SCAN puts the solute on the observed side of the core, as its size alone would, and in GaN it picks the dislocation that gathers more Al, but not the one that gathers more Mg. Binding energies in other hosts, and the charge levels, are unchecked. In 15 repeats, a cell with 1.8 times the atoms changed r²SCAN's binding by 0.025 eV (3%) on average, and by up to 0.08 eV (20%) for a charged dopant in GaAs. In 5, a longer line changed it by 0.016 eV (1%) on average. In 29 random cases, two searches from different seeds, one twice as wide and neither with exchanges of atoms, gave main values within 0.05 eV in 25. For a vacancy and an interstitial in SiC they differed by 0.6 and 0.7 eV (19 and 66%). In 6 cases the energy at some charge differed by over 0.1 eV, so the other charges and the levels are less sure. On 67 bindings in 14 semiconductors, r²SCAN in VASP differed by 0.024 eV (2%) on average, and at most by 0.18 eV (43%), for Cu in InP. That leaves out five in which VASP ended in another spin state, and those in which it gave no value. In 58 tests of r²SCAN, PBEsol and RPBE on small cells, these settings gave forces within 0.5% of those at 600 eV with the default cores.", "doubts": ["A charged defect's binding here includes the electrostatic potential of a charged line, which depends on the distance to the other core, and in a real crystal on its screening.", "Some of these results are doubtful; see the notes after them."], "charge": {"at_the_core": -2, "in_the_perfect_crystal": 2}, "binding_energy_eV": {"r²SCAN": 3.21, "HSE06": 2.79, "dielectric-dependent r²SCAN hybrid": 3.18}, "agreement": "All find attraction. They span 0.42 eV, or 14% of their mean size.", "by_charge": {"+2": {"r²SCAN at the core": "4 P + 3 Ga at 2.23–2.78 Å, 0.0 μB, and metastable, as freeing carriers to a band gains 0.38 eV", "r²SCAN in the perfect crystal": "4 P + 6 Ga at 2.30–2.84 Å, 0.0 μB"}, "+1": {"r²SCAN at the core": "4 P + 3 Ga at 2.23–2.78 Å, 1.0 μB, and metastable, as freeing carriers to a band gains 1.11 eV", "r²SCAN in the perfect crystal": "4 P + 6 Ga at 2.30–2.83 Å, 1.0 μB"}, "0": {"r²SCAN at the core": "3 P at 2.01–2.29 Å, 0.0 μB", "r²SCAN in the perfect crystal": "4 P + 1 Ga at 2.11–2.37 Å, 0.0 μB", "binding_eV": {"r²SCAN": 2.27, "HSE06": 2.24}}, "−1": {"r²SCAN at the core": "3 P + 1 Ga at 2.03–2.52 Å, 1.0 μB, and metastable, as freeing carriers to a band gains 0.27 eV", "r²SCAN in the perfect crystal": "3 P + 1 Ga at 2.08–2.29 Å, 1.0 μB, and metastable, as freeing carriers to a band gains 0.23 eV"}, "−2": {"r²SCAN at the core": "2 P + 1 Ga at 2.03–2.15 Å, 0.0 μB", "r²SCAN in the perfect crystal": "leaves electrons in a band"}, "−3": {"r²SCAN at the core": "3 P at 2.00–2.12 Å, 1.0 μB, but not stable while the clean core is neutral, so the core itself may hold these carriers", "r²SCAN in the perfect crystal": "not calculated"}}, "charge_levels": {"about": "Transitions between the charges that count, in eV above the perfect crystal's valence edge, so with no shallow, hydrogen-like ones. HSE06 has only the charges that r²SCAN makes stable, or nearly so, in or near its gap, at the core or in the crystal. The core's are given only within the window in which the clean core stays neutral, as judged by the clean array's bands and by opening a bond to trap two carriers. Here it's narrowed by a deeper trap, which separate runs found by relaxing a guest's charged form without the guest.", "r²SCAN": {"crystal's_gap": 1.85, "in_the_perfect_crystal": {"+2/0": 1.04}, "window": [0.45, 0.92], "at_the_core": "none found", "binding_eV_with_the_Fermi_level_at_the_window's_ends": [1.32, 3.2]}, "HSE06": {"crystal's_gap": 2.23, "in_the_perfect_crystal": {"+2/0": 1.33}, "window": [0.52, 1.25], "at_the_core": {"0/−2": 0.63}, "binding_eV_with_the_Fermi_level_at_the_window's_ends": [0.62, 3.32]}}, "by_place": {"about": "r²SCAN's binding at each unlike place that it relaxed, with the charge +2 there and in the perfect crystal. It leaves out 6 where the defect didn't hold that charge or the other dislocation changed, which may be lower.", "columns": ["x from the core's middle (Å)", "y", "the clean site's volume (% over the crystal's)", "nearest atoms", "binding (eV)"], "rows": [[-1.0, -4.2, -3.7, "4 P + 3 Ga at 2.23–2.78 Å", -0.19], [-3.3, 5.4, 2.5, "4 P + 3 Ga at 2.28–2.84 Å", -0.25], [-6.2, 2.1, 0.8, "3 P + 3 Ga at 2.16–2.62 Å", -0.25], [-5.5, -1.2, -1.0, "3 P + 3 Ga at 2.14–2.65 Å", -0.36], [5.2, -0.2, 0.7, "3 P + 2 Ga at 2.13–2.50 Å", -0.39], [-3.0, 2.0, 1.9, "3 P + 3 Ga at 2.15–2.67 Å", -0.5], [-2.3, 2.7, 4.3, "3 P + 3 Ga at 2.18–2.71 Å", -0.53]]}, "structures_in_r²SCAN": {"about": "Of the main states. Atoms are given in Å from the guest, with z along the line, and at the core y normal to {111}. The crystal's nearest neighbours are 2.36 Å apart. An interstitial's clean site is the six nearest atoms of the clean cell. A Löwdin charge depends on its basis, and suits only a comparison of the two places.", "clean_core": {"period_ang": 7.71, "in_7.71_ang_of_line": {"rings_of_3_4_5_or_7_atoms": {"5": 4, "7": 8}, "atoms_without_their_four_usual_neighbours": {"P bonded to 3 Ga and 1 P": 4}}, "shortest_and_longest_bonds_ang": {"Ga–P": [2.29, 2.49], "P–P": [2.25, 2.25]}, "least_and_greatest_bond_angle_deg": [93, 133]}, "at_the_core": {"ang_from_the_core's_middle": 1.3, "side": "level with its middle", "clean_site's_Voronoi_volume_percent_over_the_crystal's": 0.9, "electron's_potential_energy_at_the_clean_site_over_the_far_atoms'_eV": -0.61, "nearest_atoms": "2 P + 1 Ga at 2.03–2.15 Å", "host_atoms_that_moved_over_0.3_bonds": 4, "Lowdin_charge_e": 1.37, "moment_added_to_the_cell_muB": 0.0, "charge_correction_eV": 0.25, "atoms": ["Be 0.00 0.00 0.00", "P 1.95 -0.22 0.49", "P -0.33 -0.34 -1.98", "Ga -1.87 0.50 0.93", "Ga -1.05 -2.57 -1.51", "P -1.32 2.93 0.52", "Ga 2.85 0.64 -1.46", "P -0.17 -3.25 0.56", "Ga 2.06 -2.56 0.50", "P 1.59 -0.37 -3.15", "Ga 2.83 0.72 2.39", "P -1.98 -0.28 3.20", "Ga -1.32 -2.54 2.54", "Ga 1.03 3.69 0.47", "Ga -1.86 0.71 -3.38", "P 2.25 2.97 -1.47", "P -4.10 -0.13 0.45"]}, "in_the_perfect_crystal": {"nearest_atoms": "4 P + 6 Ga at 2.30–2.84 Å", "host_atoms_that_moved_over_0.3_bonds": 0, "Lowdin_charge_e": 1.51, "moment_added_to_the_cell_muB": 0.0, "charge_correction_eV": 0.27, "atoms": ["Be 0.00 0.00 0.00", "P 2.17 0.77 0.00", "P -0.01 -2.30 0.00", "P -1.09 0.77 -1.88", "P -1.09 0.77 1.88", "Ga 2.30 -1.63 0.00", "Ga 1.15 1.64 2.00", "Ga 1.15 1.64 -2.00", "Ga -1.16 -1.63 2.00", "Ga -1.16 -1.63 -2.00", "Ga -2.32 1.64 0.00"]}}, "notes_on_the_results": {"doubts": ["Atoms over two bonds from the defect moved by up to 1.2 Å, so the core has shifted or been rebuilt, and the value holds for one defect in each 15 Å of line.", "In r²SCAN the clean cell would itself take up charge at that Fermi level, so the neutral line isn't the true reference there."]}, "run_times": ["r²SCAN relaxation of the host alone in the dipole's cell, with a search for lower electronic states, in our DFT code (576 atoms): 44 s on one H200.", "a search of a defect's sites and shapes, with the learned potential PET-MAD, 2 runs (576 atoms): 325 to 579 s each on 16 vCPUs (AMD EPYC, AMD EPYC 9755).", "r²SCAN relaxation of the defect in the dipole's cell, with a search for lower electronic states, in our DFT code, 49 runs (577 atoms): 43 to 244 s each on one H100.", "relaxations with a learned potential, and not DFT, 18 runs (577 atoms): 5 to 31 s each on one shared H100.", "r²SCAN relaxation of the host after the guest has left, in the dipole's cell, with a search for lower electronic states, in our DFT code, 5 runs (576 atoms): 59 to 231 s each on one H100.", "HSE06 single point of the defect in the dipole's cell, with a search for lower electronic states, in our DFT code, 5 runs (577 atoms): 88 to 103 s each on one H100.", "HSE06 single point of the host alone in the dipole's cell, with a search for lower electronic states, in our DFT code (576 atoms): 79 s on one H200.", "r²SCAN relaxation of carriers that the clean core traps, in the dipole's cell, with a search for lower electronic states, in our DFT code, 2 runs (576 atoms): 50 to 233 s each on one H100.", "HSE06 single point of carriers that the clean core traps, in the dipole's cell, with a search for lower electronic states, in our DFT code (576 atoms): 93 s on one H100.", "dielectric-dependent r²SCAN hybrid single point of the defect in the dipole's cell, with a search for lower electronic states, in our DFT code (577 atoms): 120 s on one H100.", "dielectric-dependent r²SCAN hybrid single point of the host alone in the dipole's cell, with a search for lower electronic states, in our DFT code (576 atoms): 105 s on one H200.", "r²SCAN relaxation of the host alone in the perfect supercell, with a search for lower electronic states, in our DFT code (576 atoms): 35 s on one H200.", "r²SCAN relaxation of the defect in the perfect supercell, with a search for lower electronic states, in our DFT code, 15 runs (577 atoms): 41 to 105 s each on one H100.", "HSE06 single point of the defect in the perfect supercell, with a search for lower electronic states, in our DFT code, 4 runs (577 atoms): 87 to 107 s each on one H100.", "HSE06 single point of the host alone in the perfect supercell, with a search for lower electronic states, in our DFT code (576 atoms): 79 s on one H200.", "dielectric-dependent r²SCAN hybrid single point of the defect in the perfect supercell, with a search for lower electronic states, in our DFT code (577 atoms): 122 s on one H100.", "dielectric-dependent r²SCAN hybrid single point of the host alone in the perfect supercell, with a search for lower electronic states, in our DFT code (576 atoms): 112 s on one H200."]}